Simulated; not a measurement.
{"property": "binding energies and charge levels of a defect pair", "host": "zinc-blende BAs", "formula": "BAs", "space_group": "F-43m", "defect": "C on a site of As next to a vacancy of As", "symbol": "C_As–v_As", "method": "The defects' values and the gaps are calculated by DFT, and not measured. The main ones are the hybrid HSE06's, with r²SCAN's beside them where those were obtained. The program is the DFT code (and for some runs version 0.2.0), a plane-wave PAW code, at 420 eV, with one mean-value k-point in each supercell. In every functional the cell is held at r²SCAN's lattice, and the host's sites and the distances between them are r²SCAN's. At each charge r²SCAN relaxed many starts in the small cell (sites, bonds made or broken, spins and random moves), and the best of those in the main cell. HSE06 then relaxed the best few at the charges that might be stable, with further starts where a carrier might settle on one atom. In the main cell the lowest states' energies add r²SCAN's change from that k-point to a 2×2×2 mesh. Charged cells have Kumagai and Oba's correction (Phys. Rev. B 89, 195205), by our own code, with the static permittivity. Band edges are the perfect crystal's in the same functional, a hybrid's from a coarse mesh plus r²SCAN's change to a fine one, and they aren't shifted to the measured gap. As a check of the size, r²SCAN's lowest structures were relaxed again in the large cell. There is no spin–orbit coupling, dispersion term or vibrational energy. Each run's spin is collinear and fixed. Open shells with no net spin were tried only on dangling bonds in a covalent crystal, or where some moments had turned over by themselves. Holes on separate anions were mostly tried only with parallel spins, so their net spin is undecided.", "known_error": "Against 60 measured levels of pairs, most of them in Si and none a deep one in an oxide, this method's HSE06 missed by 0.09 eV on average and by at most 0.42, so close levels or spins may be in the wrong order, and 14 of the 60 came out metastable or at or beyond a band's edge. Against 18 measured binding energies HSE06 missed by 0.21 eV on average and by at most 0.74, nearly always binding too strongly. Other functionals' values weren't checked against measurements. Levels in wide-gap oxides and nitrides are probably less sure, since they move with the share of exact exchange. The large cell moved about 95% of r²SCAN's levels and bindings by 0.09 eV or less, though it tends to move a layered host's further. Searching 61 defects again, with three times the random moves, found a lower state in HSE06 for 5 of them, by 0.2 to 0.5 eV, and at 7 of 183 stable charges.", "definitions": "The two parts are nearest neighbours of their kinds of site, and an interstitial lies beside its partner or on an atom beside it. A binding energy is the separate parts' energy less the pair's, so it's positive where they attract. At a fixed charge the parts share it in the cheapest way that their counted states allow, which may leave a hole (h⁺) or an electron (e⁻) to the crystal. At a given Fermi level each has its own stable charge, and electrons come and go at that level. A neutral defect is the lowest of its neutral state and its charged ones with their carriers given to the crystal, at the band's edge or self-trapped. Each charge has the lowest sites, shape and spin that were found for it, so a level may join states on unlike sites. Levels are thermodynamic. Stable charges, structures and unlabelled values are HSE06's. A level at or just beyond an edge is of a localised state, and may lie inside the real gap, above all where HSE06's is too narrow. Another functional's values are for the same charges, from its own valence band, and may lie outside its own gap. They're left out where no such state was obtained in it, or its lowest isn't counted. A state isn't counted if a carrier has over 30% of its weight spread on the far half of the atoms, so shallow, hydrogen-like levels are missing, and such a donor or acceptor shows as charged across the gap. Nor is one in which the host breaks down at an extreme charge, by joining its anions with more holes than the parts bring or by further atoms leaving their sites, though most that have a milder charge's shape do count, as do most pairs with v_O at +2. Such states weren't searched in full. A state's energy is its cell's less the perfect cell's, with its electrons exchanged at the valence band's top and no reservoir for its atoms. Its nearest atoms are in Å from its middle. An atom's moment is the spin in its share of the cell, which can be a neighbour's dangling bond's. A small v is a vacancy.", "notes_with_values_in_HSE06_unless_they_name_another_method": ["Some of these results are doubtful; see the notes after them."], "band_gap_eV": {"HSE06": 1.83, "r2SCAN": 1.38}, "binding_energies": {"at_fixed_charge": [{"reaction": "C_As(-1) + v_As(+1) → C_As–v_As(0)", "binding_eV": {"HSE06": 0.92, "r2SCAN": 0.84, "r2SCAN_in_the_large_cell": 0.85}}, {"reaction": "C_As(-1) + v_As(0) → C_As–v_As(-1)", "binding_eV": {"HSE06": 0.61, "r2SCAN": 0.53, "r2SCAN_in_the_large_cell": 0.51}}], "by_fermi_level_in_HSE06": [{"fermi_level": "the valence band's top", "reaction": "C_As(-1) + v_As(+1) → C_As–v_As(0)", "binding_eV": {"HSE06": 0.92}}, {"fermi_level": "mid-gap", "reaction": "C_As(-1) + v_As(0) → C_As–v_As(0) + e⁻", "binding_eV": {"HSE06": 0.87}}, {"fermi_level": "the conduction band's bottom", "reaction": "C_As(-1) + v_As(-1) → C_As–v_As(-1) + e⁻", "doubt": "Undecided, since in HSE06 it would move by -0.7 eV with the rearranged states that aren't counted.", "binding_eV": {"HSE06": -0.12}}], "between_neutral_defects_in_HSE06": {"binding_eV": {"HSE06": 1.78}, "with_their_carriers_in_the_crystal": ["C_As(-1)"]}}, "stable_charges_in_HSE06": [0, -1], "charge_transition_levels": [{"transition": "(0/-1)", "above_valence_band_eV": {"HSE06": 1.17, "r2SCAN": 0.81, "r2SCAN_in_the_large_cell": 0.82}, "below_conduction_band_in_HSE06_eV": 0.65}], "levels_at_or_just_beyond_an_edge_in_HSE06": [{"transition": "(+1/0)", "above_valence_band_eV": {"HSE06": -0.06, "r2SCAN": -0.32, "r2SCAN_in_the_large_cell": -0.33}, "below_conduction_band_in_HSE06_eV": 1.88}, {"transition": "(-1/-2)", "above_valence_band_eV": {"HSE06": 1.88, "r2SCAN": 1.53, "r2SCAN_in_the_large_cell": 1.5}, "below_conduction_band_in_HSE06_eV": -0.05}], "parts_alone": {"C_As": {"stable_charges_in_HSE06": [-1], "charge_transition_levels": []}, "v_As": {"stable_charges_in_HSE06": [1, 0, -1], "charge_transition_levels": [{"transition": "(+1/0)", "above_valence_band_eV": {"HSE06": 0.87, "r2SCAN": 0.5, "r2SCAN_in_the_large_cell": 0.49}, "below_conduction_band_in_HSE06_eV": 0.96}, {"transition": "(0/-1)", "above_valence_band_eV": {"HSE06": 1.09, "r2SCAN": 0.77, "r2SCAN_in_the_large_cell": 0.78}, "below_conduction_band_in_HSE06_eV": 0.73}]}}, "states": [{"method": "HSE06, with r²SCAN's change to the finer mesh in its energy", "charge": 1, "stable_for_fermi_levels_eV": null, "net_spin_μB": 1, "structure": "One C lies on a 4-fold site of As, with 4 B at 1.58 to 1.79 Å. A 4-fold site of As is empty, 3.41 Å from the C. Its largest moments, in μB, are 0.30 on B, 0.24 on B and 0.24 on B.", "energy_eV": {"HSE06": 9470.779}, "of_which_Kumagai_Oba_correction_eV": -0.059}, {"method": "HSE06, with r²SCAN's change to the finer mesh in its energy", "charge": 0, "stable_for_fermi_levels_eV": [0.0, 1.17], "net_spin_μB": 0, "structure": "One C lies on a 4-fold site of As, with 4 B at 1.59 to 1.78 Å. A 4-fold site of As is empty, 3.41 Å from the C.", "energy_eV": {"HSE06": 9470.724}, "of_which_Kumagai_Oba_correction_eV": 0, "nearest_atoms": ["C -0.01 1.21 -1.21", "B 1.15 0.43 -0.43", "B -0.98 2.20 -0.20", "B -0.98 0.20 -2.20", "B 1.04 2.22 -2.22", "B 1.21 -2.47 2.47", "B -1.25 0.02 2.47", "B -1.25 -2.47 -0.02"], "next_state_found": {"method": "HSE06", "higher_by_eV": {"HSE06": 0.7}, "net_spin_μB": 2, "structure": "One C lies on a 4-fold site of As, with 4 B at 1.58 to 1.78 Å. A 4-fold site of As is empty, 3.41 Å from the C. Its largest moments, in μB, are 0.73 on B, 0.39 on B and 0.36 on B."}}, {"method": "HSE06, with r²SCAN's change to the finer mesh in its energy", "charge": -1, "stable_for_fermi_levels_eV": [1.17, 1.83], "net_spin_μB": 1, "structure": "One C lies on a 4-fold site of As, with 4 B at 1.60 to 1.77 Å. A 4-fold site of As is empty, 3.41 Å from the C. Its largest moments, in μB, are 0.63 on B, 0.53 on B and -0.42 on B. With opposed moments it may be a broken-symmetry stand-in, in which case the true spin state and the gaps to other spins may differ.", "energy_eV": {"HSE06": 9471.897}, "of_which_Kumagai_Oba_correction_eV": 0.325, "nearest_atoms": ["C -0.01 -1.21 1.21", "B 1.12 -0.41 0.41", "B -0.99 -2.20 0.19", "B -0.99 -0.19 2.20", "B 1.03 -2.22 2.22", "B -1.22 0.00 -2.43", "B -1.26 2.43 0.05", "B 1.26 2.47 -2.51"]}, {"method": "HSE06, with r²SCAN's change to the finer mesh in its energy", "charge": -2, "stable_for_fermi_levels_eV": null, "net_spin_μB": 2, "structure": "One C lies on a 4-fold site of As, with 4 B at 1.63 to 1.73 Å. A 4-fold site of As is empty, 3.42 Å from the C. Its largest moments, in μB, are 0.62 on B, 0.56 on B, 0.56 on B and -0.26 on B.", "energy_eV": {"HSE06": 9473.773}, "of_which_Kumagai_Oba_correction_eV": 0.93}, {"method": "HSE06, with r²SCAN's change to the finer mesh in its energy", "charge": -3, "stable_for_fermi_levels_eV": null, "net_spin_μB": 1, "structure": "One C lies on a 4-fold site of As, with 4 B at 1.65 to 1.67 Å. A 4-fold site of As is empty, 3.36 Å from the C. Of the host's other atoms, these have drawn together: B–B from 3.38 to 1.69 Å. Of the host's other atoms, these have drawn apart: B–As from 2.07 to 2.91 Å. Its largest moments, in μB, are 0.63 on B, 0.63 on B and -0.53 on B. With opposed moments it may be a broken-symmetry stand-in, in which case the true spin state and the gaps to other spins may differ.", "energy_eV": {"HSE06": 9476.097}, "of_which_Kumagai_Oba_correction_eV": 1.819}], "search": {"charges_tried": [-4, -3, -2, -1, 0, 1, 2, 3, 4], "r2SCAN_relaxations_in_the_small_cell": 485, "r2SCAN_relaxations_in_the_main_cell": 93, "HSE06_relaxations": 13}, "host_crystal": {"lattice": "relaxed in r²SCAN", "primitive_cell_Å": ["2.3919 -2.3919 0.0000", "-2.3919 0.0000 -2.3919", "2.3919 2.3919 0.0000"], "atoms_Å": ["B 0.0000 0.0000 0.0000", "As 1.1960 -1.1960 -1.1960"], "static_permittivity_in_r2SCAN_xx_yy_zz": [9.4, 9.4, 9.4], "supercells": {"small": {"atoms": 64, "nearest_image_Å": 9.6}, "main": {"atoms": 216, "nearest_image_Å": 14.4, "matrix": [[-3, 0, 3], [-3, 0, -3], [-3, -6, -3]], "k_point": [0.23, -0.23, -0.25]}, "large": {"atoms": 512, "nearest_image_Å": 19.1}}}, "notes_on_the_results": {"notes_with_values_in_HSE06_unless_they_name_another_method": ["C_As–v_As(0) is metastable: in r²SCAN the same atoms are 1.64 eV lower as another defect, which isn't counted and wasn't itself searched. There: One B lies 0.46 Å from a 4-fold site of As, with 3 B at 1.74 to 1.75 Å. One C lies 0.50 Å from a 4-fold site of As, with 3 B at 1.61 to 1.62 Å. A 4-fold site of B is empty, 2.53 Å from the B and 2.58 Å from the C. Those two atoms are 4.20 Å apart.", "C_As–v_As(-1) is metastable: in r²SCAN the same atoms are 2.14 eV lower as another defect, which isn't counted and wasn't itself searched. There: One B lies 0.46 Å from a 4-fold site of As, with 3 B at 1.75 Å. One C lies 0.50 Å from a 4-fold site of As, with 3 B at 1.62 Å. A 4-fold site of B is empty, 2.53 Å from the B and 2.57 Å from the C. Those two atoms are 4.18 Å apart. Its largest moments, in μB, are 0.26 on As and 0.26 on As.", "C_As–v_As(-2) is metastable: in r²SCAN the same atoms are 2.62 eV lower as another defect, which isn't counted and wasn't itself searched. There: One B lies 0.45 Å from a 4-fold site of As, with 3 B at 1.74 to 1.75 Å. One C lies 0.49 Å from a 4-fold site of As, with 3 B at 1.62 Å. A 4-fold site of B is empty, 2.52 Å from the B and 2.57 Å from the C. Those two atoms are 4.17 Å apart.", "C_As–v_As(-2) has another spin within 0.1 eV, so its spin is undecided.", "v_As(+1) is metastable: in r²SCAN the same atoms are 1.59 eV lower as another defect, which isn't counted and wasn't itself searched. There: One B lies 0.46 Å from a 4-fold site of As, with 3 B at 1.76 Å. A 4-fold site of B is empty, 2.53 Å from the B.", "v_As(0) is metastable: in r²SCAN the same atoms are 2.08 eV lower as another defect, which isn't counted and wasn't itself searched. There: One B lies 0.46 Å from a 4-fold site of As, with 3 B at 1.74 to 1.76 Å. A 4-fold site of B is empty, 2.53 Å from the B. Its largest moments, in μB, are 0.40 on As and 0.10 on As.", "v_As(-1) is metastable: in r²SCAN the same atoms are 2.59 eV lower as another defect, which isn't counted and wasn't itself searched. There: One B lies 0.46 Å from a 4-fold site of As, with 3 B at 1.75 to 1.76 Å. A 4-fold site of B is empty, 2.53 Å from the B.", "v_As(-1) has another spin within 0.1 eV, so its spin is undecided.", "v_As(-3) has a state in which atoms of the host have left their sites to take the further electrons, which isn't counted. It would lie under the more positive charges for a Fermi level above 1.49 eV."]}, "run_times": ["search of many r²SCAN relaxations, four at a time, in the small cell, 14 runs (63 to 64 atoms): 669 to 1,669 s each on 16 vCPUs (AMD EPYC, Intel Xeon).", "r²SCAN relaxation, in the main cell, 94 runs: 4 to 15 s each on one H100.", "HSE06 band edges, in the primitive cell (2 atoms): 8 s on 32 vCPUs (AMD EPYC).", "r²SCAN band edges, in the primitive cell, 2 runs (2 atoms): 6 to 22 s each on 32 vCPUs (AMD EPYC).", "HSE06 relaxation, in the main cell, 14 runs: 8 to 32 s each on one H100.", "r²SCAN single point, in the main cell on 2×2×2 k-points, 19 runs: 6 to 13 s each on one H100.", "r²SCAN single point, in the main cell, 7 runs: 4 to 5 s each on one H100.", "r²SCAN relaxation, in the large cell, 5 runs: 9 to 19 s each on one H100."]}